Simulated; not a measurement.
{"formula": "KAcCuO3", "space_group": "C2/m", "property": "a calculation that gave no result", "of": {"calculation": "magnetocrystalline anisotropy", "settings": {"functional": "r2SCAN", "self-consistent": false}}, "method": {"name": "magnetocrystalline anisotropy, for the crystal as relaxed in r²SCAN+U (U = 3 eV on Cu)", "program": "dft"}, "notes": ["The remaining notes are on the crystal's structure and ground state.", "In our tests on ten oxides and oxychlorides of divalent Cu, the gap in r²SCAN with a U missed measured ones by 0.4 eV on average, and was from 1.0 too narrow to 0.4 too wide.", "r²SCAN+U can choose the wrong magnetic order, or give one to a crystal that really has none."], "structure": {"cell": {"a": 13.631, "b": 4.035, "c": 7.445, "beta": 106.92}, "sites": [["K", "4i", 0.1379, 0, 0.0663], ["Cu", "4i", 0.4932, 0, 0.7259], ["Ac", "4i", 0.1515, 0, 0.5919], ["O", "4i", 0.0071, 0, 0.2897], ["O", "4i", 0.3433, 0, 0.6371], ["O", "4i", 0.3585, 0, 0.2079]], "relaxed_in": "r²SCAN+U (U = 3 eV on Cu)", "starting_structure": "a calculated one from the Alexandria database"}, "ground_state": {"method": "r²SCAN+U", "program": "dft", "energy_above_hull_meV_per_atom": 6, "magnetic_order": "antiferromagnetic"}, "notes_on_the_results": {"notes": ["The anisotropy is not settled, since second variation couldn't be solved, and self-consistent runs alone aren't made for an order of so low a symmetry. The finest k-mesh has 36 points, with a smearing of 0.05 eV."]}, "run_times": {"this_calculation": ["r²SCAN single point with force-theorem magnetic anisotropy, stopped by an error (24 atoms, 36 k-points, spin-polarised): 83 s on 16 vCPUs (Intel Xeon).", "r²SCAN single point (24 atoms, 36 k-points, spin-polarised): 54 s on 16 vCPUs (Intel Xeon).", "pymatgen, Ewald sums of magnetic dipoles: 1 s on 4 vCPUs (AMD EPYC).", "Together these used 37 vCPU-minutes."]}}